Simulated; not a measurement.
{"formula": "Rb2TeSe2", "space_group": "Imm2", "property": "relaxed structure and formation energy", "method": {"name": "r²SCAN+rVV10", "program": "dft"}, "notes": ["A learned potential took the relaxation's first steps, and DFT finished it. No distortion of lower symmetry was looked for, except any that an order of spins or orbitals brings, so the crystal may be unstable against one.", "The values with spin–orbit coupling rest on a further run, with no atom moved. All the others leave it out.", "The hull is built from a list of measured and predicted phases of these elements, in the same method. Most of those were relaxed by a learned potential and then loosely by DFT, which in a few left the potential's cell as it was.", "The formation energy is relative to bcc Rb, trigonal Te and trigonal Se.", "Without spin–orbit coupling, a narrow gap in r²SCAN+rVV10 of a compound of Sb, Te, Hg or Tl can be too wide as well as too narrow."], "caution": "Some of these results are doubtful; see the notes after them.", "structure": {"cell": {"a": 7.982, "b": 10.022, "c": 4.144}, "sites": [["Rb", "4d", 0, 0.3003, 0], ["Te", "2a", 0, 0, 0.4885], ["Se", "4c", 0.2472, 0, 0.0058]], "relaxed_in": "r²SCAN+rVV10", "before_relaxation": {"source": "a guess, made by putting other elements into another crystal's structure, and relaxing or resizing it with learned potentials", "space_group": "Imm2", "cell": {"a": 8.024, "b": 10.063, "c": 4.338}, "sites": [["Rb", "4d", 0, 0.2979, 0], ["Te", "2a", 0, 0, 0.4407], ["Se", "4c", 0.2498, 0, 0.0412]]}}, "values": {"formation_energy_eV_per_atom": -0.972, "energy_above_hull_meV_per_atom": 20, "cohesive_energy_eV_per_atom": 2.89, "band_gap_eV": 0.69, "gap_is_direct": false, "least_direct_gap_eV": 0.74, "density_g_per_cm3": 4.57, "volume_Å3_per_atom": 33.15, "magnetic_order": "none", "formation_energy_with_spin_orbit_eV_per_atom": -0.97, "band_gap_with_spin_orbit_eV": 0.68, "least_direct_gap_with_spin_orbit_eV": 0.73, "dimensions_of_bonding": 3, "is_polar": true, "nearest_neighbours_Å": {"Te–Se": 2.81, "Rb–Se": 3.5}, "neighbours": {"Rb": "6 Se (2 at 3.50, 2 at 3.53 and 2 at 3.60 Å) and 2 Te at 3.63 and 3.68 Å [2 more Te at 4.46 Å]", "Te": "4 Se (2 at 2.81 and 2 at 2.91 Å) and 4 Rb (2 at 3.63 and 2 at 3.68 Å)", "Se": "2 Te at 2.81 and 2.91 Å (93° apart) and 6 Rb (2 at 3.50, 2 at 3.53 and 2 at 3.60 Å)"}, "lowest_mixture_of_other_formulas": [{"formula": "Rb2Se3", "space_group": "Cmc2_1", "share_of_atoms": 0.667, "formation_energy_eV_per_atom": -0.967, "structure_is_from": "the Materials Project"}, {"formula": "Rb2Te3", "space_group": "Pnma", "share_of_atoms": 0.333, "formation_energy_eV_per_atom": -0.872, "structure_is_from": "the Materials Project"}], "energy_above_that_mixture_meV_per_atom": -37}, "notes_on_the_results": {"notes": ["With a gap as narrow as this crystal's, r²SCAN+rVV10 can put the wrong valley lowest, as it does in Ge.", "Through its 4 Se, Te shares edges with 2 Te. That count leaves out Rb.", "The crystal lies 20 meV per atom above another structure of this formula, one from our own calculations in space group Cmc2_1. That structure has a formation energy of −0.992 eV per atom and 34.5 Å³ per atom, and is listed with 10 atoms in its primitive cell. On its own mesh of k-points, that structure's gap is 1.0 eV in r²SCAN+rVV10.", "No moments survive from a start with parallel spins.", "The band gap is indirect, from a point near k = (0.67, 0, 0) to a point near k = (0.5, 0, 0). At their nearest, the two edges' k-points lie 0.13 Å⁻¹ apart. The least direct gap lies at a point near k = (0.55, 0, 0). Here k is in the reciprocal axes of the conventional cell."], "on_the_method": {"known_error": "On compounds with a large volume per atom in our tests, it missed measured formation enthalpies by 0.06 eV per atom and volumes by 1.7% on average. Its competing phases and elements may have used any of our builds. Put on one zero, their energies agreed within 0.13 meV per atom in nine of ten, but about one magnetic run in fifty ended in another state."}}, "run_times": {"relaxation_and_ground_state": ["The learned potential PET-MAD, first guess at the structure, which DFT may not use (5 atoms): 12 s on 4 vCPUs (AMD EPYC).", "r²SCAN+rVV10 single point, 2 runs (5 atoms): 16 s (80 k-points) and 27 s (72 k-points, spin-polarised) on 4 vCPUs (Intel Xeon).", "r²SCAN+rVV10 relaxation, 3 runs (5 atoms): from 18 s (135 k-points, 2 steps) to 49 s (135 k-points, 8 steps) on 4 vCPUs (Intel Xeon), summing to 1.9 min.", "r²SCAN+rVV10 relaxation (5 atoms, 288 k-points, 2 steps): 7 s on 16 vCPUs (Intel Xeon).", "r²SCAN+rVV10 single point with band energies, 3 runs (5 atoms, 135 k-points): from 18 s (bands at 36 k-points) to 45 s (bands at 155 k-points) on 4 vCPUs (Intel Xeon), summing to 85 s.", "r²SCAN+rVV10+SOC single point with band energies (5 atoms, 80 k-points, bands at 13 k-points): 4 s on 16 vCPUs (AMD EPYC).", "Together these used 20 vCPU-minutes."]}}